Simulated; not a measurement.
{"material": "Pnma YScO₃(100) on P4₂/mnm IrO₂(100)", "what": "A dielectric film's permittivity, and the inverse capacitance of its ideal interface, calculated in r²SCAN+rVV10", "check_against_measurements": "The interface capacitance from this method failed its check against measurements, so it is only an ideal, abrupt interface's and shouldn't be taken for a real device's. On six measured capacitors it did worse than guessing, being about 60 m²/F too low for two of amorphous Al₂O₃, for which sapphire stood in, and from 7 too low to 9 too high for the others. The permittivities were far better than guessing, but also missed the bars that were set beforehand: the static one through a few crystals with soft modes, and the electronic one narrowly.", "cell": {"method": "Both lattices are from r²SCAN+rVV10 in VASP, and the electrode is strained to fit the film. This is the pair's smallest fit, whose faces needn't be those that would grow. The learned potential PET-MAD, with D3's dispersion, relaxed 32 placings and chose the endings and how the two lie. r²SCAN+rVV10 in our DFT code then relaxed the stack to 0.01 eV/Å, within any symmetry that it nearly had, and with the electrode's last 3 Å held where that potential left it. The DFT runs have no spin. It wasn't searched for unstable modes, and nothing tests whether the two would react.", "film": {"bulk_lattice_lengths_A": [5.715, 7.888, 5.417], "atoms": 90, "thickness_between_outer_atoms_A": 24.9, "plane_at_the_interface_before_relaxing": "2 O"}, "electrode": {"bulk_lattice_lengths_A": [4.47, 4.47, 3.159], "atoms": 54, "thickness_between_outer_atoms_A": 13.1, "plane_at_the_interface_before_relaxing": "3 O", "strain_in_the_plane": "+1.9% and −1.0%"}, "shortest_distance_across": "1.95 Å, from the electrode's Ir to the film's O"}, "definitions": "The permittivity is along the film's normal. For a film of thickness t, 1/C per area is t/(ε ε₀) plus this one interface's inverse capacitance, and a capacitor's other interface adds its own. t counts from where the film would begin if all its atoms had the density of its middle, and each Å by which that plane is moved into the film adds 11.29/ε m²/F. A negative value only means that the film acts thinner than t. The added oxide thickness is the same quantity in Å of SiO₂. The electrode's imperfect screening is included. A small part of that, the Fermi level's rise within its bands, was worked out from its levels outside the program. Here t counts from 0.28 Å above the electrode's highest atom. Our DFT code's own output counts t from the input's dielectric_boundary, midway between the two sides, and lacks that small part, so it prints another value.", "with_relaxed_ions": {"method": "r²SCAN+rVV10, on 5×4 k-points with 0.15 eV of Gaussian smearing. A charged sheet over the film draws in 3×10¹² electrons per cm², and the values come from a straight line through the potential's change in the film. The ions relax in its field, at 0 K, with the film free along its normal and in shear but clamped in its plane. Constant forces cancel those that the first relaxation left.", "program": "Our DFT code (PAW, 500 eV)", "known_error": "The permittivity was a median of 4% from measurements at room temperature, on 39 crystals, but four of the five measured above 30 came out 18 to 110% too high. The inverse capacitance failed its check, and in trials on about 40 stacks a thicker film, a tighter relaxation or an electrode's finer k-mesh moved it by up to 0.8 m²/F, but for one that then fell into another structure.", "errors_from_the_lines_bend_and_any_leak_alone": {"permittivity": 0.06, "inverse_capacitance_m2_per_F": 0.02}, "static_permittivity": 20.2, "inverse_interface_capacitance_m2_per_F": 1.1, "added_oxide_thickness_A": 0.4}, "with_frozen_ions": {"method": "r²SCAN+rVV10, on 5×4 k-points with 0.15 eV of Gaussian smearing. A charged sheet over the film draws in 3×10¹² electrons per cm², and the values come from a straight line through the potential's change in the film. The ions are frozen.", "program": "Our DFT code (PAW, 500 eV)", "known_error": "The permittivity was 5% too high on average, against 36 measured crystals. This inverse capacitance wasn't compared with measurements. A k-mesh twice as fine moved it by up to 0.3 m²/F on ten electrodes. VASP repeated it within 0.5 on five of the six stacks that had a value in both codes.", "errors_from_the_lines_bend_and_any_leak_alone": {"permittivity": 0.005, "inverse_capacitance_m2_per_F": 0.04}, "electronic_permittivity": 4.43, "inverse_interface_capacitance_m2_per_F": 1.2, "added_oxide_thickness_A": 0.4}, "bulk_crystal": {"method": "The dielectric response of the film's bulk crystal in r²SCAN+rVV10, along the film's normal, at 0 K and in a fixed cell", "program": "our DFT code", "known_error": "Against measurements, the electronic value was 5% too high on average (41 crystals). The static one was a median of 5% off (43), but up to 60% too high where a mode is soft, and over three times too high in rutile.", "warnings": ["Some of these results are doubtful; see the notes after them."], "pressure_at_this_lattice_GPa": -0.9, "static_permittivity": 20.6, "electronic_permittivity": 4.44, "notes_on_the_results": {"warnings": ["The static dielectric tensor may be off by 0.1% because a polar mode is soft. Rerun with .accuracy('high') and without any SCF tolerance, then compare the two tensors."]}}, "structure": {"about": "As relaxed above. The first 90 atoms are the film's.", "cell_in_the_plane_A": [[5.417, 0.0], [0.0, 7.888]], "symbols": "O O Y O Sc Sc O Y O O O O Y O Sc Sc O Y O O O O Y O Sc Sc O Y O O O O Y O Sc Sc O Y O O O O Y O Sc Sc O Y O O O O Y O Sc Sc O Y O O O O Y O Sc Sc O Y O O O O Y O Sc Sc O Y O O O O Y O Sc Sc O Y O O O Ir O O Ir O O Ir O O Ir O O Ir O O Ir O O Ir O O Ir O O Ir O O Ir O O Ir O O Ir O O Ir O O Ir O O Ir O O Ir O O Ir O O Ir O", "positions_A": "3.41 3.80 44.36; 3.41 0.13 44.36; 2.78 5.91 43.69; 0.56 1.96 43.92; 5.23 0.11 43.50; 5.23 3.82 43.50; 4.90 5.91 43.36; 2.63 1.96 43.34; 1.54 4.47 42.41; 1.54 7.34 42.41; 4.37 3.42 41.76; 4.37 0.50 41.76; 0.12 5.91 41.10; 1.95 1.96 41.08; 2.64 0.02 40.73; 2.64 3.91 40.73; 3.35 5.91 40.50; 5.27 1.96 40.31; 1.01 4.48 39.58; 1.01 7.34 39.58; 3.70 3.41 38.96; 3.70 0.52 38.97; 2.56 5.91 38.25; 0.66 1.96 38.17; -0.04 -0.02 37.85; -0.04 3.94 37.85; 4.67 5.91 37.55; 2.78 1.96 37.49; 1.64 4.48 36.76; 1.64 7.34 36.76; 4.35 3.41 36.11; 4.35 0.52 36.11; 0.07 5.91 35.37; 1.97 1.96 35.33; 2.67 -0.01 35.01; 2.67 3.94 35.01; 3.37 5.91 34.69; 5.27 1.96 34.65; 0.99 4.47 33.91; 0.99 7.35 33.91; 3.70 3.41 33.26; 3.70 0.52 33.27; 2.57 5.91 32.52; 0.66 1.96 32.48; -0.04 -0.01 32.16; -0.04 3.94 32.16; 4.68 5.91 31.84; 2.77 1.96 31.80; 1.64 4.47 31.05; 1.64 7.35 31.06; 4.35 3.40 30.41; 4.35 0.52 30.42; 0.07 5.91 29.67; 1.97 1.96 29.63; 2.67 -0.01 29.32; 2.67 3.93 29.31; 3.37 5.91 28.99; 5.27 1.96 28.95; 1.00 4.48 28.20; 1.00 7.35 28.21; 3.70 3.40 27.56; 3.70 0.52 27.58; 2.56 5.91 26.82; 0.66 1.97 26.77; -0.04 -0.01 26.47; -0.04 3.95 26.47; 4.67 5.91 26.13; 2.78 1.95 26.09; 1.61 4.50 25.33; 1.62 7.34 25.34; 4.32 3.44 24.73; 4.32 0.53 24.78; 0.08 5.90 23.95; 2.00 1.97 23.91; 2.69 7.85 23.60; 2.68 3.94 23.61; 3.41 5.91 23.20; 5.26 1.99 23.31; 0.97 4.44 22.47; 1.08 7.27 22.40; 3.67 3.60 21.79; 3.81 0.62 22.07; 2.37 5.66 21.09; 0.54 1.95 21.23; 5.29 0.02 20.75; -0.01 3.87 20.61; 0.30 5.96 20.03; 2.64 1.91 20.56; 1.82 3.74 19.73; 3.76 0.44 19.49; 1.64 3.05 6.00; 0.28 4.04 6.98; 0.43 2.19 7.81; 1.34 4.83 8.36; 2.96 4.02 9.20; 4.55 3.20 10.06; 1.84 3.19 10.59; 0.24 4.02 11.44; 0.45 2.21 12.29; 1.35 4.84 12.82; 2.95 4.02 13.67; 4.56 3.20 14.51; 1.85 3.19 15.05; 0.25 4.03 15.89; 0.44 2.24 16.73; 1.32 4.88 17.28; 2.91 4.08 18.10; 4.40 3.10 19.06; 5.25 5.68 6.00; 3.90 6.67 6.98; 4.04 4.82 7.81; 4.95 7.46 8.36; 1.15 6.65 9.20; 2.75 5.83 10.06; 0.04 5.82 10.59; 3.86 6.65 11.44; 4.06 4.85 12.29; 4.96 7.47 12.82; 1.14 6.65 13.66; 2.75 5.83 14.52; 0.03 5.83 15.04; 3.85 6.64 15.91; 4.05 4.81 16.71; 4.97 7.46 17.27; 1.15 6.66 18.16; 2.85 5.89 18.91; 3.45 0.42 6.00; 2.09 1.41 6.98; 2.24 7.45 7.81; 3.14 2.21 8.36; 4.76 1.39 9.20; 0.94 0.57 10.06; 3.65 0.57 10.59; 2.05 1.39 11.44; 2.25 7.47 12.29; 3.15 2.22 12.82; 4.75 1.39 13.67; 0.94 0.57 14.51; 3.64 0.56 15.06; 2.04 1.39 15.90; 2.21 7.45 16.73; 3.11 2.20 17.29; 4.74 1.36 18.08; 0.99 0.59 19.02"}, "notes_on_the_results": {"warnings": ["At the interface, 1 O of the film's atoms lost at least half of their bonds within it."]}, "run_times": ["structure search with the learned potential PET-MAD and D3 (144 atoms): 258 s on 16 vCPUs (Intel Xeon).", "r²SCAN+rVV10 relaxation of the stack in our DFT code (144 atoms): 273 s on 32 vCPUs (AMD EPYC).", "r²SCAN+rVV10 gating of the stack with frozen ions in our DFT code (144 atoms): 481 s on 32 vCPUs (AMD EPYC).", "r²SCAN+rVV10 gating of the stack with relaxed ions in our DFT code (144 atoms): 1,651 s on 60 vCPUs (Intel Xeon).", "r²SCAN+rVV10 dielectric response of the bulk crystal in our DFT code (20 atoms): 73 s on 16 vCPUs (AMD EPYC)."]}